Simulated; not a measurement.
{"formula": "Pt4SeS3", "space_group": "P-4m2", "property": "infrared spectrum", "method": {"name": "r²SCAN, from the harmonic vibrations at Γ and the Born charges", "program": "dft", "known_error": "In our tests of r²SCAN on 200 measured infrared and Raman lines of 41 crystals, half of the frequencies were within 1.6% and nine in ten within 7%, soft ones worst, but no intensity was compared with a measurement."}, "notes": ["By symmetry, the optical modes are 3A1, seen in Raman spectra alone; and 4B2 + 7E, seen in both Raman and infrared spectra.", "Only a few kinds of bond are examined in naming a mode's motion, so it may also stretch others.", "The lines are at their harmonic, transverse frequencies. Stability away from Γ wasn't calculated. Intensities are areas, averaged over directions and for a mole of the formula as it's written. A relative one has the largest as 100, and is null where symmetry forbids the line. Brackets give the direction of the field that is absorbed. Only the main shares of the kinetic energy are given.", "The values leave out spin–orbit coupling."], "structure": {"cell": {"a": 3.536, "c": 12.395}, "sites": [["Pt", "2g", 0, 0.5, 0.1331], ["Pt", "2g", 0, 0.5, 0.6221], ["Se", "1a", 0, 0, 0], ["S", "1d", 0, 0, 0.5], ["S", "2e", 0, 0, 0.2556]], "relaxed_in": "r²SCAN", "starting_structure": "a calculated one from the Materials Project"}, "values": {"infrared_active_lines": 11, "strongest_line_cm-1": 104, "its_intensity_km_per_mol": 97.1, "total_intensity_km_per_mol": 221, "highest_polar_longitudinal_frequency_cm-1": 460, "lines": [{"frequency_cm-1": 31, "symmetry": "E (⊥ c)", "relative_intensity": 0, "raman_active": true, "kinetic_energy": "Pt 73%"}, {"frequency_cm-1": 90, "symmetry": "E (⊥ c)", "relative_intensity": 1, "raman_active": true, "kinetic_energy": "Pt 97%"}, {"frequency_cm-1": 104, "symmetry": "E (⊥ c)", "relative_intensity": 100, "raman_active": true, "kinetic_energy": "Pt 97%"}, {"frequency_cm-1": 125, "symmetry": "B2 (∥ c)", "relative_intensity": 0, "raman_active": true, "kinetic_energy": "Pt 90%"}, {"frequency_cm-1": 127, "symmetry": "A1", "relative_intensity": null, "raman_active": true, "kinetic_energy": "Pt 95%"}, {"frequency_cm-1": 162, "symmetry": "A1", "relative_intensity": null, "raman_active": true, "kinetic_energy": "Pt 100%"}, {"frequency_cm-1": 237, "symmetry": "E (⊥ c)", "relative_intensity": 7, "raman_active": true, "kinetic_energy": "Se 73%, Pt 16%", "motion": "stretches Pt–Se"}, {"frequency_cm-1": 286, "symmetry": "B2 (∥ c)", "relative_intensity": 5, "raman_active": true, "kinetic_energy": "Se 83%, Pt 17%", "motion": "stretches Pt–Se"}, {"frequency_cm-1": 326, "symmetry": "E (⊥ c)", "relative_intensity": 2, "raman_active": true, "kinetic_energy": "S 86%", "motion": "stretches Pt–S"}, {"frequency_cm-1": 348, "symmetry": "E (⊥ c)", "relative_intensity": 0, "raman_active": true, "kinetic_energy": "S 91%", "motion": "stretches Pt–S"}, {"frequency_cm-1": 386, "symmetry": "E (⊥ c)", "relative_intensity": 56, "raman_active": true, "kinetic_energy": "S 84%", "motion": "stretches Pt–S"}, {"frequency_cm-1": 407, "symmetry": "B2 (∥ c)", "relative_intensity": 56, "raman_active": true, "kinetic_energy": "S 88%", "motion": "stretches Pt–S"}, {"frequency_cm-1": 431, "symmetry": "A1", "relative_intensity": null, "raman_active": true, "kinetic_energy": "S 95%", "motion": "stretches Pt–S"}, {"frequency_cm-1": 460, "symmetry": "B2 (∥ c)", "relative_intensity": 0, "raman_active": true, "kinetic_energy": "S 98%", "motion": "stretches Pt–S"}]}, "ground_state": {"method": "r²SCAN", "program": "dft", "energy_above_hull_meV_per_atom": 14, "magnetic_order": "none"}, "notes_on_the_results": {"notes": ["The Born charges, as means over directions and each element's atoms, are −0.64 for Pt, 0.76 for Se and 0.60 for S. A line's dipole needn't follow from the mean Born charges, since their principal values run from −1.98 to 0.84 for Pt and from 0.39 to 0.95 for Se.", "The remaining notes are on the crystal's structure and ground state.", "At its size, the gap in r²SCAN is typically 20 to 40% too narrow, by our tests, and can be under half the real one."]}, "run_times": {"this_property": ["r²SCAN DFPT Γ-point phonons, permittivity and Born charges with their ground state (8 atoms, 256 k-points, 1,280-point k-mesh for the density and further k-points of its own for the field's response): 2.9 min on 4 vCPUs (AMD EPYC 9R45)."]}}